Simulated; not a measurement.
{"formula": "C7H8N2OS", "space_group": "P2_1/c", "property": "Bader charges", "method": {"name": "r²SCAN+rVV10, with Bader's analysis of the density", "program": "our DFT code", "known_error": "In our tests on over 100 crystals, our DFT code's and VASP's mean charges of an element differed by 0.01 e in the median, and by about 0.3 e at most, in perchlorates, where our DFT code's match a calculation with all the electrons."}, "notes": ["Sites are numbered by element in the order of the structure's list, and are given only where an element's atoms differ by 0.05 e or more.", "A Bader charge is not an oxidation state: in a salt it's usually smaller, and in an alloy it also counts how the atoms share the space.", "Our own script averages the atoms' charges, and gives any maximum of the density on a bond between two like atoms of a non-metal or metalloid to those atoms.", "The remaining notes are on the crystal's structure and ground state.", "In a crystal of molecules, the gap in r²SCAN+rVV10 was typically 35 to 45% narrower than by G₀W₀ in our tests."], "structure": {"cell": {"a": 5.592, "b": 8.71, "c": 15.332, "beta": 97.2}, "sites": [["C", "4e", 0.0215, 0.0073, 0.3466], ["C", "4e", 0.042, 0.5278, 0.2516], ["C", "4e", 0.1343, 0.1079, 0.2011], ["C", "4e", 0.1648, 0.6214, 0.1867], ["C", "4e", 0.2743, 0.1425, 0.0605], ["C", "4e", 0.4318, 0.1913, 0.9385], ["C", "4e", 0.4115, 0.7259, 0.0051], ["H", "4e", -0.0148, 0.007, 0.0824], ["H", "4e", 0.0373, 0.0991, 0.6265], ["H", "4e", 0.1169, 0.7419, 0.1815], ["H", "4e", 0.1489, 0.0613, 0.7868], ["H", "4e", 0.1963, 0.0507, 0.3742], ["H", "4e", 0.2597, 0.6583, 0.0197], ["H", "4e", 0.3528, 0.5951, 0.1844], ["H", "4e", 0.436, 0.1833, 0.8684], ["O", "4e", 0.2863, 0.1976, 0.2369], ["N", "4e", 0.1202, 0.0781, 0.113], ["N", "4e", 0.2528, 0.1171, 0.9754], ["S", "4e", 0.4865, 0.7395, 0.8998]], "relaxed_in": "r²SCAN+rVV10", "starting_structure": "a measured one from the Crystallography Open Database"}, "values": {"mean_charges_e": {"C": 0.35, "H": 0.14, "O": -1.23, "N": -1.33, "S": 0.36}, "charges_of_unlike_sites_e": {"C1": -0.07, "C2": -0.07, "C3": 1.48, "C4": -0.06, "C5": 0.98, "C6": 0.47, "C7": -0.28, "H1": 0.52, "H2": 0.05, "H3": 0.06, "H4": 0.08, "H5": 0.07, "H6": 0.11, "H7": 0.09, "H8": 0.11, "N1": -1.37, "N2": -1.29}, "mean_basin_volumes_Å3": {"C": 9.4, "H": 5.7, "O": 15.8, "N": 14.7, "S": 24.3}}, "ground_state": {"method": "r²SCAN+rVV10", "program": "our DFT code", "energy_above_hull_meV_per_atom": 228, "magnetic_order": "none"}, "notes_on_the_results": {"notes": ["The basins leave out 2% of the cell, where the density is under 0.001 electrons per bohr³.", "The remaining notes are on the crystal's structure and ground state.", "Its volume ends 8% smaller than in the measured structure from which it began. The calculation leaves out thermal and zero-point expansion."]}, "run_times": {"this_property": ["Our DFT code, r²SCAN+rVV10 single point with Bader charges (76 atoms, 60 k-points): 59 s on 16 vCPUs (Intel Xeon)."]}}